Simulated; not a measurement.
{"formula": "C10H16CuIN4S2", "space_group": "C2/c", "property": "orbital make-up of the electronic states", "method": {"name": "r²SCAN+rVV10, with Löwdin's projections of the states", "program": "our DFT code", "known_error": "In our tests on 61 crystals, our DFT code and VASP agreed within 0.05 eV on a centre and 1 point on a share nine times in ten, but another choice of orbitals often changes a share by 10 to 60% of itself, and typically moves a centre by 0.1 eV, or by 0.3 for an early metal's d and 0.7 for a metal's p."}, "notes": ["Our DFT code projects the states on free atoms' orbitals, made orthogonal by Löwdin's method, and our own script averages over energy, so counts and shares are approximate.", "A shell's centre is the mean energy of the middle 80% of its filled states, over all its element's atoms, and its marks are the means around their 10% and 90% points. Its count includes its share of the bonds, so a formally empty shell has one too.", "Energies are from the valence-band top, and states are counted down to −12 eV. A shell may have gaps between its marks, so its centre is a mean and needn't be a level. Weight in a distant band can pull a mark far out, and the centre too.", "The shares of the highest filled and the lowest empty state are means over any states that are degenerate with them. Those within 0.3 eV can differ, since a flatter band nearby can outweigh that state.", "The rest of the states lies in shells that aren't named, such as most elements' outer s, or in no orbital, as between the atoms. Most metals' empty p shells aren't projected on, so their neighbours' counts and shares take in part of that weight.", "These states are calculated without spin–orbit coupling, which would split I 5p.", "The remaining notes are on the crystal's structure and ground state.", "r²SCAN binds monovalent Cu in halides too weakly against divalent Cu and the metal, by 0.3 to 0.5 eV for each Cu atom in our tests against measurement. So it makes the real CuCl, CuBr and CuI unstable, and halides with less Cu too stable.", "r²SCAN+rVV10 puts Cu's and Ag's filled d levels too high, so such a compound's gap is typically 0.6 to 1.1 eV too narrow, and can close."], "caution": "Some of these results are doubtful; see the notes after them.", "structure": {"cell": {"a": 14.984, "b": 10.61, "c": 10.969, "beta": 120.12}, "sites": [["N", "8f", 0.1164, 0.221, 0.3983], ["N", "8f", 0.1657, 0.2292, 0.2432], ["H", "8f", 0.0231, 0.1043, 0.4409], ["H", "8f", 0.0604, 0.2501, 0.535], ["H", "8f", 0.0995, 0.4205, 0.4166], ["H", "8f", 0.1503, 0.124, 0.5828], ["H", "8f", 0.1637, 0.4306, 0.2206], ["H", "8f", 0.1609, 0.1052, 0.0927], ["H", "8f", 0.1782, 0.2664, 0.0667], ["H", "8f", 0.2172, 0.322, 0.8], ["Cu", "4e", 0, 0.9105, 0.25], ["C", "8f", 0.0858, 0.1721, 0.4952], ["C", "8f", 0.1202, 0.3463, 0.3686], ["C", "8f", 0.1449, 0.1483, 0.3216], ["C", "8f", 0.1507, 0.3516, 0.2715], ["C", "8f", 0.1993, 0.1923, 0.1452], ["S", "8f", 0.1553, 0.0122, 0.8257], ["I", "4e", 0, 0.6697, 0.25]], "relaxed_in": "r²SCAN+rVV10", "starting_structure": "a measured one from the Crystallography Open Database"}, "values": {"filled_shells": {"N 2p": {"electrons_per_atom": 2.8, "centre_eV": -6.73, "lower_mark_eV": -10.4, "upper_mark_eV": -2.7}, "H 1s": {"electrons_per_atom": 0.6, "centre_eV": -6.76, "lower_mark_eV": -9.7, "upper_mark_eV": -4.7}, "Cu 3d": {"electrons_per_atom": 9.8, "centre_eV": -1.14, "lower_mark_eV": -2.7, "upper_mark_eV": -0.3}, "C 2p": {"electrons_per_atom": 2.7, "centre_eV": -6.47, "lower_mark_eV": -9.7, "upper_mark_eV": -2.6}, "S 3p": {"electrons_per_atom": 4.5, "centre_eV": -2.96, "lower_mark_eV": -6.3, "upper_mark_eV": -0.4}, "I 5p": {"electrons_per_atom": 5.6, "centre_eV": -1.72, "lower_mark_eV": -2.8, "upper_mark_eV": -0.5}}, "shares_within_0.3_eV_of_the_valence_band_top_percent": {"Cu 3d": 43, "S 3p": 27, "I 5p": 14, "C 2p": 8, "N 2p": 5, "H 1s": 1, "the rest": 2}, "shares_within_0.3_eV_of_the_conduction_band_bottom_percent": {"C 2p": 44, "N 2p": 27, "H 1s": 6, "S 3p": 6, "I 5p": 1, "Cu 3d": 1, "the rest": 15}, "shares_of_the_highest_filled_state_percent": {"Cu 3d": 36, "S 3p": 30, "I 5p": 16, "C 2p": 10, "N 2p": 5, "the rest": 2}, "shares_of_the_lowest_empty_state_percent": {"C 2p": 42, "N 2p": 26, "S 3p": 5, "H 1s": 4, "I 5p": 2, "Cu 3d": 1, "the rest": 21}}, "ground_state": {"method": "r²SCAN+rVV10", "program": "our DFT code", "energy_above_hull_meV_per_atom": 179, "magnetic_order": "none"}, "notes_on_the_results": {"notes": ["What a shell has below the lowest energy that is counted, as in the 2s bands of N, O and F, is left out, so its count can be short. That limit may run through a band here, so the marks and centres of N 2p may depend on it."]}, "run_times": {"this_property": ["Our DFT code, r²SCAN+rVV10 single point with density of states (68 atoms, 3×3×3 k-mesh, 294-point k-mesh for the density of states): 2.8 min on 16 vCPUs (Intel Xeon)."]}}